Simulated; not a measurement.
{"formula": "Sr3Nb5O15", "space_group": "P4/mbm", "property": "band gap", "method": {"name": "HSE06, without phonons or spin–orbit coupling", "program": "dft", "known_error": "In our tests HSE06 closed several narrow gaps, of up to 0.3 eV, and an optical one of 0.75 eV. A zero can also be false where the real crystal has a lower symmetry."}, "notes": ["The calculation keeps the crystal's symmetry, so it could miss a gap that needs orbitals or charges to order, or atoms to pair."], "caution": "The crystal's structure or ground state is in some doubt; see the notes after the results.", "values": {"band_gap_eV": 0.0}, "structure": {"cell": {"a": 12.461, "c": 3.948}, "sites": [["Sr", "2a", 0, 0, 0], ["Sr", "4g", 0.1636, 0.6636, 0], ["Nb", "2c", 0, 0.5, 0.5], ["Nb", "8j", 0.0817, 0.21, 0.5], ["O", "2d", 0, 0.5, 0], ["O", "4h", 0.2676, 0.7676, 0.5], ["O", "8i", 0.0836, 0.2059, 0], ["O", "8j", 0.0085, 0.6591, 0.5], ["O", "8j", 0.0622, 0.8643, 0.5]], "relaxed_in": "r²SCAN", "starting_structure": "a calculated one from the Materials Project"}, "ground_state": {"method": "r²SCAN", "program": "dft", "energy_above_hull_meV_per_atom": 31, "band_gap_eV": 0.0, "magnetic_order": "none"}, "notes_on_the_results": {"notes": ["The remaining notes are on the crystal's structure and ground state.", "The crystal's relaxation began in space group P4bm with 46 atoms in the primitive cell, and ended within 0.03 Å of the higher symmetry of space group P4/mbm.", "The ground state's Fermi level lies about 0.5 eV above a gap of about 2.4 eV, with 2 electrons between them for every 46 atoms. A functional without exact exchange, or a high symmetry, can spread out a carrier that the real crystal traps."]}, "run_times": {"this_property": ["HSE06 single point, 2 runs (46 atoms, 32 k-points): 3.7 to 6.2 min each on 32 vCPUs (AMD EPYC)."]}}